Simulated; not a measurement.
{"formula": "CdSiN2", "space_group": "I-42d", "property": "Raman spectrum", "method": {"name": "harmonic modes at Γ, from force constants, Born charges and Raman tensors by perturbation theory in r²SCAN, with Placzek's formula for a powder's areas at 532 nm and 300 K, off resonance", "program": "The DFT code, with our own scripts for the modes, their symmetries and their areas", "known_error": "In our tests on 40 insulators, half of 110 measured Raman lines were met within 1.4%, and nine in ten within 7%; the line of largest area was the one that is measured strongest in 8 of 10 crystals (whose spectra we took from memory), and no efficiency was set against a measured one."}, "notes": ["Strongest means of largest area. Widths aren't calculated, and a narrow line may stand taller.", "Only a few kinds of bond are examined in naming a mode's motion, so it may also stretch others.", "Stability away from Γ wasn't calculated.", "The remaining notes are on the crystal's structure and ground state.", "The gap in r²SCAN is typically 20 to 30% too narrow, by our tests."], "caution": "Some of these results are doubtful; see the notes after them.", "structure": {"cell": {"a": 4.801, "c": 8.165}, "sites": [["Cd", "4a", 0, 0, 0], ["Si", "4b", 0, 0, 0.5], ["N", "8d", 0.3429, 0.25, 0.125]], "relaxed_in": "r²SCAN", "starting_structure": "a calculated one from the Alexandria database"}, "values": {"lines_allowed_by_symmetry": 13, "strongest_line_cm-1": 587, "strongest_line_percent_of_area": 62, "strongest_line_efficiency_1e-9_per_cm_per_sr": 77, "total_efficiency_1e-9_per_cm_per_sr": 120, "lines": [{"frequency_cm-1": 126, "symmetry": "B1", "area_percent_of_strongest": "<1", "kinetic_energy_and_motion": "Cd 99%"}, {"frequency_cm-1": 132, "symmetry": "E", "area_percent_of_strongest": 5, "kinetic_energy_and_motion": "Cd 95%"}, {"frequency_cm-1": 164, "symmetry": "B2", "area_percent_of_strongest": "<1", "kinetic_energy_and_motion": "Si 37%, Cd 33%, N 30%"}, {"frequency_cm-1": 239, "symmetry": "E", "area_percent_of_strongest": 5, "kinetic_energy_and_motion": "Si 38%, Cd 33%, N 29%"}, {"frequency_cm-1": 403, "symmetry": "E", "area_percent_of_strongest": 17, "kinetic_energy_and_motion": "N 92%"}, {"frequency_cm-1": 500, "symmetry": "E", "area_percent_of_strongest": 6, "kinetic_energy_and_motion": "Si 69%, N 30%"}, {"frequency_cm-1": 517, "symmetry": "B2", "area_percent_of_strongest": 4, "kinetic_energy_and_motion": "N 74%, Si 25%"}, {"frequency_cm-1": 561, "symmetry": "B1", "area_percent_of_strongest": "<1", "kinetic_energy_and_motion": "Si 63%, N 36%"}, {"frequency_cm-1": 587, "symmetry": "A1", "area_percent_of_strongest": 100, "kinetic_energy_and_motion": "N 100%"}, {"frequency_cm-1": 661, "symmetry": "B1", "area_percent_of_strongest": 12, "kinetic_energy_and_motion": "N 64%, Si 36%; stretches Si–N"}, {"frequency_cm-1": 683, "symmetry": "E", "area_percent_of_strongest": "<1", "kinetic_energy_and_motion": "Si 54%, N 46%; stretches Si–N"}, {"frequency_cm-1": 893, "symmetry": "E", "area_percent_of_strongest": 5, "kinetic_energy_and_motion": "N 81%, Si 19%; stretches Si–N"}, {"frequency_cm-1": 899, "symmetry": "B2", "area_percent_of_strongest": 6, "kinetic_energy_and_motion": "N 79%, Si 21%; stretches Si–N"}], "optical_modes_by_where_symmetry_allows_them": {"Raman": "A1 + 3B1", "Raman and infrared": "3B2 + 6E", "neither Raman nor infrared": "2A2"}, "mean_electronic_permittivity": 5.35}, "ground_state": {"method": "r²SCAN", "program": "dft", "energy_above_hull_meV_per_atom": 23, "magnetic_order": "none"}, "notes_on_the_results": {"notes": ["In the vibration at 587 cm⁻¹, with the largest move of an atom taken as 0.1 Å, the first-order changes of length include +0.04 Å for Si–N (1.75 Å long) and −0.07 Å for Cd–N (2.28 Å long).", "With a least direct gap of only 2.72 eV in r²SCAN, the Raman strengths are rough, and in our test a gap of 1.2 eV gave ZnO the wrong strongest line. They grow fast as a gap narrows, so any error in the gap shows in them, and a laser of 2.33 eV that is near the real gap, or above it, gives other strengths, by resonance.", "Polar modes are given at their transverse frequencies, with only the Raman area that is scattered within about 15 cm⁻¹ of those. Their longitudinal and oblique waves scatter at other frequencies, up to 1004 cm⁻¹, and are left out of the lines, the total and the shares.", "The remaining notes are on the crystal's structure and ground state.", "Another structure of this formula, one from the Materials Project in space group Pna2_1, lies 6 meV per atom below the crystal."]}, "run_times": {"this_property": ["r²SCAN DFPT Γ-point phonons, permittivity and Born charges with their ground state (8 atoms, 144 k-points, further k-points of its own for the field's response): 13 s on 16 vCPUs (AMD EPYC).", "r²SCAN DFPT Raman tensors and χ⁽²⁾ with their ground state (8 atoms, 5×5×5 k-mesh, 7×7×7 k-mesh for the density and further k-points of its own for the field's response): 32 s on 16 vCPUs (AMD EPYC).", "Together these used 12 vCPU-minutes."]}}